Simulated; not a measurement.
{"formula": "Ba12PdAu6", "space_group": "R-3", "property": "electric field gradients and quadrupole couplings", "method": {"name": "r²SCAN", "program": "our DFT code", "known_error": "These runs use's own PAW data, which differ from the ground state's."}, "notes": ["The gradients are for atoms at rest. Vzz is the tensor's principal value of largest size. A coupling is the size of eQVzz/h, for the isotope's tabulated quadrupole moment Q (Stone, IAEA, INDC(NDS)-0833, 2021). A site's number counts its element's sites in the structure's order.", "Spin–orbit coupling is left out, which can move the gradients at and beside Au. In our tests it moved some heavy elements' by next to nothing, and Bi's in Bi₂Se₃ by over half."], "caution": "Some of these results are doubtful; see the notes after them.", "values": {"sites": {"Ba1": {"Vzz_1e21_V_per_m2": -3.99, "asymmetry": 0.88, "isotope": "137Ba", "quadrupole_coupling_size_MHz": 22.8, "highest_NQR_line_MHz": 12.8}, "Ba2": {"Vzz_1e21_V_per_m2": 3.97, "asymmetry": 0.27, "isotope": "137Ba", "quadrupole_coupling_size_MHz": 22.7, "highest_NQR_line_MHz": 11.5}, "Pd": {"Vzz_1e21_V_per_m2": -4.6, "asymmetry": 0.0, "isotope": "105Pd", "quadrupole_coupling_size_MHz": 73.4, "highest_NQR_line_MHz": 22.0}, "Au": {"Vzz_1e21_V_per_m2": -14.7, "asymmetry": 0.55, "Vzz_axis": "at 80° to its shortest bond (to Ba)", "isotope": "197Au", "quadrupole_coupling_size_MHz": 194, "highest_NQR_line_MHz": 102}}}, "structure": {"cell": {"a": 14.516, "c": 13.619}, "sites": [["Ba", "18f", 0.0264, 0.215, 0.3934], ["Ba", "18f", 0.038, 0.2008, 0.8822], ["Pd", "3a", 0, 0, 0], ["Au", "18f", 0.0449, 0.2656, 0.6461]], "relaxed_in": "r²SCAN", "starting_structure": "a calculated one from the Alexandria database"}, "ground_state": {"method": "r²SCAN", "program": "our DFT code", "energy_above_hull_meV_per_atom": 21, "magnetic_order": "none"}, "notes_on_the_results": {"notes": ["By Löwdin's projections in our DFT code, Au's d orbitals hold 9.70 electrons, and dxy + dx²−y² − (dxz + dyz)/2 − dz² is −0.01, with z along the axis of Vzz. These counts move charge from anions to cations, so they compare only between sites with like neighbours, and to about 0.03 electron. A positive imbalance makes Vzz more positive, but uneven p orbitals, which aren't counted, often outweigh it.", "The gradient at Pd is what is left of large parts that cancel. In our repeats of gradients over 0.3 × 10²¹ V/m² that passed our other checks, our DFT code's and VASP's sizes differed by over a quarter at 3 of 36 sites of Pd.", "The gradient at Au is less sure than the known error says. Those of linear gold(I) were 11 to 38% too small, and those of square-planar gold(III) up to 1.9 mm/s off, most of all where the measured one is near zero.", "At Ba1, Ba2 and Pd, a coarser mesh of k-points may change the gradient by up to a quarter, or by 0.04 × 10²¹ V/m² where it is small.", "Where the asymmetry is near 1, Vzz's sign and axis say little."]}, "run_times": {"this_property": ["Our DFT code, r²SCAN single point with electric field gradients (19 atoms, 275 k-points): 50 s on 16 vCPUs (Intel Xeon).", "Our DFT code, r²SCAN single point with electric field gradients on a coarser k-mesh as a check (19 atoms, 128 k-points): 2.0 min on 4 vCPUs (Intel Xeon).", "Our DFT code, r²SCAN single point (19 atoms, 128 k-points): 24 s on 16 vCPUs (AMD EPYC).", "Together these used 28 vCPU-minutes."]}}